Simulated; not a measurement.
{"formula": "Tb3Au5Zn", "space_group": "Cmcm", "property": "Bader charges", "method": {"name": "r²SCAN, with Bader's analysis of the density", "program": "our DFT code", "known_error": "In our tests on ten compounds of lanthanides with 4f in the core, our DFT code's charge on the lanthanide was 0.03 to 0.08 e higher than VASP's, and no other element's differed by more."}, "notes": ["Sites are numbered by element in the order of the structure's list, and are given only where an element's atoms differ by 0.05 e or more.", "A Bader charge is not an oxidation state: in a salt it's usually smaller, and in an alloy it also counts how the atoms share the space.", "Our own script averages the atoms' charges, and gives any maximum of the density on a bond between two like atoms of a non-metal or metalloid to those atoms.", "Electrons between the atoms, as in an electride, count as an atom's unless the density has a maximum there.", "The values leave out spin–orbit coupling.", "The remaining notes are on the crystal's structure and ground state.", "Tb is calculated as trivalent, with its 4f electrons held in the core, so their moment and levels are left out. Its PAW file is pslibrary's, regenerated with an added f projector that was set by agreement with VASP.", "The ground state's values with spin–orbit coupling are our DFT code's without it, plus the changes that VASP finds in r²SCAN, since our DFT code can't add it with our PAW files that hold 4f electrons in the core."], "values": {"mean_charges_e": {"Tb": 1.69, "Au": -1.07, "Zn": 0.27}, "charges_of_unlike_sites_e": {"Tb1": 1.72, "Tb2": 1.71, "Tb3": 1.7, "Tb4": 1.65, "Au1": -0.9, "Au2": -1.11, "Au3": -1.11}, "mean_basin_volumes_Å3": {"Tb": 16.5, "Au": 24.6, "Zn": 13.2}}, "structure": {"cell": {"a": 7.41, "b": 14.999, "c": 13.38}, "sites": [["Tb", "4c", 0, 0.0748, 0.25], ["Tb", "4c", 0, 0.6782, 0.25], ["Tb", "8f", 0, 0.1184, 0.55], ["Tb", "8f", 0, 0.3699, 0.0374], ["Au", "8g", 0.1912, 0.8732, 0.25], ["Au", "16h", 0.2133, 0.2166, 0.1031], ["Au", "16h", 0.2152, 0.4722, 0.6055], ["Zn", "4c", 0, 0.2816, 0.25], ["Zn", "4c", 0, 0.4662, 0.25]], "relaxed_in": "r²SCAN", "starting_structure": "a calculated one from the Materials Project"}, "ground_state": {"method": "r²SCAN", "program": "our DFT code", "energy_above_hull_meV_per_atom": 4, "magnetic_order_without_4f_moments": "none"}, "run_times": {"this_property": ["Our DFT code, r²SCAN single point with Bader charges (36 atoms, 144 k-points): 2.7 min on 16 vCPUs (Intel Xeon)."]}}